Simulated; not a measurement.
{"series": "recombinative desorption, as the site changes (reaction: Cl* + H* → HCl(g); crystal: Si; face: (001)-2×1; cover of the other sites: H; strain: strained by +1.5% in its plane)", "what_changes": "the site", "about": "These values are gathered from the members' own records, and the series may have further members that aren't given here. A pair of members is compared in the methods that have both. The methods disagree on it if two put it in opposite orders, each by more than any stated margin, and it's otherwise too close to tell if one is within that margin. Signs are counted likewise. A percentage is null where the mean size is within the margin. Agreement between methods doesn't show that they're right.", "quantities": [{"quantity": "the barrier from the lowest earlier minimum on the surface to the saddle, in eV", "methods_and_checks": [{"for": ["at neighbouring atoms of two dimers in one row (Si–Cl and Si–H)"], "about": "Plane-wave PAW DFT on slabs in the DFT code, with no zero-point terms. A learned potential proposed the structures, r²SCAN+rVV10 converged them, and any other method is a single point on those. This sort of step missed our check against measurements. Against 6 measured barriers to the desorption of H₂ from Si, Ge and diamond, and of HCl and HBr from Ge, with zero-point terms added and the lowest of our mechanisms for each, r²SCAN+rVV10 was off by 0.33 eV on average (15% of their mean size), and too high in 4. On the same structures the error was 0.34 eV (15%) in HSE06-D3(BJ), 0.43 eV (19%) in rev-vdW-DF2, 0.49 eV (21%) in RPBE. Of 8 differences over 0.3 eV between those cases, r²SCAN+rVV10 had the right sign in 8, and was off by 0.63 eV (39%) on average. Most of the references rest on desorption peaks with an assumed prefactor, and are uncertain by about 15%. The largest misses, on diamond, are each for one mechanism. RPBE has no dispersion term, so can put a state that dispersion binds, as it does a large adsorbed molecule, far too high. The methods' agreement is therefore also counted without it."}, {"for": ["at the two atoms of one dimer (Si–Cl and Si–H)", "with both atoms from the first of two neighbouring top atoms that aren't dimerised (SiH–Cl and SiH–H)", "with one atom from each of two neighbouring top atoms that aren't dimerised (SiH–Cl and SiH–H)"], "about": "Plane-wave PAW DFT on slabs in the DFT code, with no zero-point terms. A learned potential proposed the structures, r²SCAN+rVV10 converged them, and any other method is a single point on those. This sort of step missed our check against measurements. Against 6 measured barriers to the desorption of H₂ from Si, Ge and diamond, and of HCl and HBr from Ge, with zero-point terms added and the lowest of our mechanisms for each, r²SCAN+rVV10 was off by 0.33 eV on average (15% of their mean size), and too high in 4. On the same structures the error was 0.34 eV (15%) in HSE06-D3(BJ), 0.43 eV (19%) in rev-vdW-DF2, 0.49 eV (21%) in RPBE. Of 8 differences over 0.3 eV between those cases, r²SCAN+rVV10 had the right sign in 8, and was off by 0.63 eV (39%) on average. Most of the references rest on desorption peaks with an assumed prefactor, and are uncertain by about 15%. The largest misses, on diamond, are each for one mechanism. RPBE has no dispersion term, so can put a state that dispersion binds, as it does a large adsorbed molecule, far too high. The methods' agreement is therefore also counted without it. A value “on a cluster” is a hybrid's on the slab, corrected to the named method on a cluster that is cut from it, and so isn't independent of that hybrid's."}], "members": [{"member": "at neighbouring atoms of two dimers in one row (Si–Cl and Si–H)", "note": "Its own record lists a doubt.", "r²SCAN+rVV10": 2.98, "HSE06-D3(BJ)": 2.95, "rev-vdW-DF2": 2.74, "RPBE": 2.7}, {"member": "at the two atoms of one dimer (Si–Cl and Si–H)", "note": "The path rises with no saddle."}, {"member": "with both atoms from the first of two neighbouring top atoms that aren't dimerised (SiH–Cl and SiH–H)", "r²SCAN+rVV10": 2.72, "CCSD(T) on a cluster": 2.99, "HSE06-D3(BJ)": 2.72, "rev-vdW-DF2": 2.46, "RPBE": 2.36, "ωB97M-V": 2.98}, {"member": "with one atom from each of two neighbouring top atoms that aren't dimerised (SiH–Cl and SiH–H)", "r²SCAN+rVV10": 2.14, "CCSD(T) on a cluster": 2.41, "HSE06-D3(BJ)": 2.22, "rev-vdW-DF2": 1.99, "RPBE": 2.04, "ωB97M-V": 2.41}], "agreement": {"margin": 0.03, "all methods but RPBE and CCSD(T) on a cluster": {"on_each_member's_sign": {"agree": 3, "disagree": 0}, "on_each_pair's_order": {"agree": 3, "disagree": 0}}, "all methods": {"on_each_member's_sign": {"agree": 3, "disagree": 0}, "on_each_pair's_order": {"agree": 3, "disagree": 0}}, "HSE06-D3(BJ) against r²SCAN+rVV10": {"on_each_member's_sign": {"agree": 3, "disagree": 0}, "on_each_pair's_order": {"agree": 3, "disagree": 0}, "mean_difference": 0.0167, "mean_absolute_difference_as_percent_of_the_mean_size": 1.4, "mean_absolute_difference_in_changes_between_members_as_percent_of_their_mean_size": 13.1}, "rev-vdW-DF2 against r²SCAN+rVV10": {"on_each_member's_sign": {"agree": 3, "disagree": 0}, "on_each_pair's_order": {"agree": 3, "disagree": 0}, "mean_difference": -0.217, "mean_absolute_difference_as_percent_of_the_mean_size": 8.3, "mean_absolute_difference_in_changes_between_members_as_percent_of_their_mean_size": 13.1}, "ωB97M-V against r²SCAN+rVV10": {"on_each_member's_sign": {"agree": 2, "disagree": 0}, "on_each_pair's_order": {"agree": 1, "disagree": 0}, "mean_difference": 0.265, "mean_absolute_difference_as_percent_of_the_mean_size": 10.9, "mean_absolute_difference_in_changes_between_members_as_percent_of_their_mean_size": 1.7}, "RPBE against r²SCAN+rVV10": {"on_each_member's_sign": {"agree": 3, "disagree": 0}, "on_each_pair's_order": {"agree": 3, "disagree": 0}, "mean_difference": -0.247, "mean_absolute_difference_as_percent_of_the_mean_size": 9.4, "mean_absolute_difference_in_changes_between_members_as_percent_of_their_mean_size": 31.0}, "CCSD(T) on a cluster against r²SCAN+rVV10": {"on_each_member's_sign": {"agree": 2, "disagree": 0}, "on_each_pair's_order": {"agree": 1, "disagree": 0}, "mean_difference": 0.27, "mean_absolute_difference_as_percent_of_the_mean_size": 11.1, "mean_absolute_difference_in_changes_between_members_as_percent_of_their_mean_size": 0.0}}}, {"quantity": "the largest rise on the whole way from the reactants to the products, any desorption included, in eV", "methods_and_checks": [{"for": ["at neighbouring atoms of two dimers in one row (Si–Cl and Si–H)"], "about": "Plane-wave PAW DFT on slabs in the DFT code, with no zero-point terms. A learned potential proposed the structures, r²SCAN+rVV10 converged them, and any other method is a single point on those. This sort of step missed our check against measurements. Against 6 measured barriers to the desorption of H₂ from Si, Ge and diamond, and of HCl and HBr from Ge, with zero-point terms added and the lowest of our mechanisms for each, r²SCAN+rVV10 was off by 0.33 eV on average (15% of their mean size), and too high in 4. On the same structures the error was 0.34 eV (15%) in HSE06-D3(BJ), 0.43 eV (19%) in rev-vdW-DF2, 0.49 eV (21%) in RPBE. Of 8 differences over 0.3 eV between those cases, r²SCAN+rVV10 had the right sign in 8, and was off by 0.63 eV (39%) on average. Most of the references rest on desorption peaks with an assumed prefactor, and are uncertain by about 15%. The largest misses, on diamond, are each for one mechanism. RPBE has no dispersion term, so can put a state that dispersion binds, as it does a large adsorbed molecule, far too high. The methods' agreement is therefore also counted without it."}, {"for": ["at the two atoms of one dimer (Si–Cl and Si–H)", "with both atoms from the first of two neighbouring top atoms that aren't dimerised (SiH–Cl and SiH–H)", "with one atom from each of two neighbouring top atoms that aren't dimerised (SiH–Cl and SiH–H)"], "about": "Plane-wave PAW DFT on slabs in the DFT code, with no zero-point terms. A learned potential proposed the structures, r²SCAN+rVV10 converged them, and any other method is a single point on those. This sort of step missed our check against measurements. Against 6 measured barriers to the desorption of H₂ from Si, Ge and diamond, and of HCl and HBr from Ge, with zero-point terms added and the lowest of our mechanisms for each, r²SCAN+rVV10 was off by 0.33 eV on average (15% of their mean size), and too high in 4. On the same structures the error was 0.34 eV (15%) in HSE06-D3(BJ), 0.43 eV (19%) in rev-vdW-DF2, 0.49 eV (21%) in RPBE. Of 8 differences over 0.3 eV between those cases, r²SCAN+rVV10 had the right sign in 8, and was off by 0.63 eV (39%) on average. Most of the references rest on desorption peaks with an assumed prefactor, and are uncertain by about 15%. The largest misses, on diamond, are each for one mechanism. RPBE has no dispersion term, so can put a state that dispersion binds, as it does a large adsorbed molecule, far too high. The methods' agreement is therefore also counted without it. A value “on a cluster” is a hybrid's on the slab, corrected to the named method on a cluster that is cut from it, and so isn't independent of that hybrid's."}], "members": [{"member": "at neighbouring atoms of two dimers in one row (Si–Cl and Si–H)", "note": "Its own record lists a doubt.", "r²SCAN+rVV10": 3.13, "HSE06-D3(BJ)": 3.12, "rev-vdW-DF2": 3.08, "RPBE": 2.83}, {"member": "at the two atoms of one dimer (Si–Cl and Si–H)", "note": "No saddle was found. Its own record lists a doubt. In one of its states a bare dimer is flat, and the methods disagree on what that costs.", "r²SCAN+rVV10": 3.06, "CCSD(T) on a cluster": 2.95, "HSE06-D3(BJ)": 3.0, "rev-vdW-DF2": 2.81, "RPBE": 2.52, "ωB97M-V on a cluster": 3.12}, {"member": "with both atoms from the first of two neighbouring top atoms that aren't dimerised (SiH–Cl and SiH–H)", "r²SCAN+rVV10": 2.72, "CCSD(T) on a cluster": 2.99, "HSE06-D3(BJ)": 2.72, "rev-vdW-DF2": 2.46, "RPBE": 2.36, "ωB97M-V": 2.98}, {"member": "with one atom from each of two neighbouring top atoms that aren't dimerised (SiH–Cl and SiH–H)", "r²SCAN+rVV10": 2.14, "CCSD(T) on a cluster": 2.41, "HSE06-D3(BJ)": 2.22, "rev-vdW-DF2": 1.99, "RPBE": 2.04, "ωB97M-V": 2.41}], "agreement": {"margin": 0.03, "all methods but RPBE and CCSD(T) on a cluster and ωB97M-V on a cluster": {"on_each_member's_sign": {"agree": 4, "disagree": 0}, "on_each_pair's_order": {"agree": 6, "disagree": 0}}, "all methods": {"on_each_member's_sign": {"agree": 4, "disagree": 0}, "on_each_pair's_order": {"agree": 5, "disagree": 1}}, "HSE06-D3(BJ) against r²SCAN+rVV10": {"on_each_member's_sign": {"agree": 4, "disagree": 0}, "on_each_pair's_order": {"agree": 6, "disagree": 0}, "mean_difference": 0.0025, "mean_absolute_difference_as_percent_of_the_mean_size": 1.4, "mean_absolute_difference_in_changes_between_members_as_percent_of_their_mean_size": 13.0}, "rev-vdW-DF2 against r²SCAN+rVV10": {"on_each_member's_sign": {"agree": 4, "disagree": 0}, "on_each_pair's_order": {"agree": 6, "disagree": 0}, "mean_difference": -0.178, "mean_absolute_difference_as_percent_of_the_mean_size": 6.4, "mean_absolute_difference_in_changes_between_members_as_percent_of_their_mean_size": 22.1}, "ωB97M-V against r²SCAN+rVV10": {"on_each_member's_sign": {"agree": 2, "disagree": 0}, "on_each_pair's_order": {"agree": 1, "disagree": 0}, "mean_difference": 0.265, "mean_absolute_difference_as_percent_of_the_mean_size": 10.9, "mean_absolute_difference_in_changes_between_members_as_percent_of_their_mean_size": 1.7}, "RPBE against r²SCAN+rVV10": {"on_each_member's_sign": {"agree": 4, "disagree": 0}, "on_each_pair's_order": {"agree": 6, "disagree": 0}, "mean_difference": -0.325, "mean_absolute_difference_as_percent_of_the_mean_size": 11.8, "mean_absolute_difference_in_changes_between_members_as_percent_of_their_mean_size": 41.7}, "CCSD(T) on a cluster against r²SCAN+rVV10": {"on_each_member's_sign": {"agree": 3, "disagree": 0}, "on_each_pair's_order": {"agree": 2, "disagree": 1}, "mean_difference": 0.143, "mean_absolute_difference_as_percent_of_the_mean_size": 8.2, "mean_absolute_difference_in_changes_between_members_as_percent_of_their_mean_size": 41.3}}}, {"quantity": "the reaction energy, in eV", "methods_and_checks": [{"for": ["at neighbouring atoms of two dimers in one row (Si–Cl and Si–H)"], "about": "Plane-wave PAW DFT on slabs in the DFT code, with no zero-point terms. A learned potential proposed the structures, r²SCAN+rVV10 converged them, and any other method is a single point on those. This sort of step missed our check against measurements. Against 6 measured barriers to the desorption of H₂ from Si, Ge and diamond, and of HCl and HBr from Ge, with zero-point terms added and the lowest of our mechanisms for each, r²SCAN+rVV10 was off by 0.33 eV on average (15% of their mean size), and too high in 4. On the same structures the error was 0.34 eV (15%) in HSE06-D3(BJ), 0.43 eV (19%) in rev-vdW-DF2, 0.49 eV (21%) in RPBE. Of 8 differences over 0.3 eV between those cases, r²SCAN+rVV10 had the right sign in 8, and was off by 0.63 eV (39%) on average. Most of the references rest on desorption peaks with an assumed prefactor, and are uncertain by about 15%. The largest misses, on diamond, are each for one mechanism. RPBE has no dispersion term, so can put a state that dispersion binds, as it does a large adsorbed molecule, far too high. The methods' agreement is therefore also counted without it."}, {"for": ["at the two atoms of one dimer (Si–Cl and Si–H)", "with both atoms from the first of two neighbouring top atoms that aren't dimerised (SiH–Cl and SiH–H)", "with one atom from each of two neighbouring top atoms that aren't dimerised (SiH–Cl and SiH–H)"], "about": "Plane-wave PAW DFT on slabs in the DFT code, with no zero-point terms. A learned potential proposed the structures, r²SCAN+rVV10 converged them, and any other method is a single point on those. This sort of step missed our check against measurements. Against 6 measured barriers to the desorption of H₂ from Si, Ge and diamond, and of HCl and HBr from Ge, with zero-point terms added and the lowest of our mechanisms for each, r²SCAN+rVV10 was off by 0.33 eV on average (15% of their mean size), and too high in 4. On the same structures the error was 0.34 eV (15%) in HSE06-D3(BJ), 0.43 eV (19%) in rev-vdW-DF2, 0.49 eV (21%) in RPBE. Of 8 differences over 0.3 eV between those cases, r²SCAN+rVV10 had the right sign in 8, and was off by 0.63 eV (39%) on average. Most of the references rest on desorption peaks with an assumed prefactor, and are uncertain by about 15%. The largest misses, on diamond, are each for one mechanism. RPBE has no dispersion term, so can put a state that dispersion binds, as it does a large adsorbed molecule, far too high. The methods' agreement is therefore also counted without it. A value “on a cluster” is a hybrid's on the slab, corrected to the named method on a cluster that is cut from it, and so isn't independent of that hybrid's."}], "members": [{"member": "at neighbouring atoms of two dimers in one row (Si–Cl and Si–H)", "note": "Its own record lists a doubt.", "r²SCAN+rVV10": 3.13, "HSE06-D3(BJ)": 3.12, "rev-vdW-DF2": 3.08, "RPBE": 2.73}, {"member": "at the two atoms of one dimer (Si–Cl and Si–H)", "note": "Its own record lists a doubt. In one of its states a bare dimer is flat, and the methods disagree on what that costs.", "r²SCAN+rVV10": 3.06, "CCSD(T) on a cluster": 2.95, "HSE06-D3(BJ)": 3.0, "rev-vdW-DF2": 2.81, "RPBE": 2.52, "ωB97M-V on a cluster": 3.12}, {"member": "with both atoms from the first of two neighbouring top atoms that aren't dimerised (SiH–Cl and SiH–H)", "r²SCAN+rVV10": 2.53, "CCSD(T) on a cluster": 2.62, "HSE06-D3(BJ)": 2.5, "rev-vdW-DF2": 2.29, "RPBE": 1.91, "ωB97M-V": 2.63}, {"member": "with one atom from each of two neighbouring top atoms that aren't dimerised (SiH–Cl and SiH–H)", "r²SCAN+rVV10": 0.98, "CCSD(T) on a cluster": 0.98, "HSE06-D3(BJ)": 0.96, "rev-vdW-DF2": 0.92, "RPBE": 0.47, "ωB97M-V": 1.06}], "agreement": {"margin": 0.03, "all methods but RPBE and CCSD(T) on a cluster and ωB97M-V on a cluster": {"on_each_member's_sign": {"agree": 4, "disagree": 0}, "on_each_pair's_order": {"agree": 6, "disagree": 0}}, "all methods": {"on_each_member's_sign": {"agree": 4, "disagree": 0}, "on_each_pair's_order": {"agree": 6, "disagree": 0}}, "HSE06-D3(BJ) against r²SCAN+rVV10": {"on_each_member's_sign": {"agree": 4, "disagree": 0}, "on_each_pair's_order": {"agree": 6, "disagree": 0}, "mean_difference": -0.03, "mean_absolute_difference_as_percent_of_the_mean_size": 1.2, "mean_absolute_difference_in_changes_between_members_as_percent_of_their_mean_size": 2.3}, "rev-vdW-DF2 against r²SCAN+rVV10": {"on_each_member's_sign": {"agree": 4, "disagree": 0}, "on_each_pair's_order": {"agree": 6, "disagree": 0}, "mean_difference": -0.15, "mean_absolute_difference_as_percent_of_the_mean_size": 6.2, "mean_absolute_difference_in_changes_between_members_as_percent_of_their_mean_size": 11.2}, "ωB97M-V against r²SCAN+rVV10": {"on_each_member's_sign": {"agree": 2, "disagree": 0}, "on_each_pair's_order": {"agree": 1, "disagree": 0}, "mean_difference": 0.09, "mean_absolute_difference_as_percent_of_the_mean_size": 5.1, "mean_absolute_difference_in_changes_between_members_as_percent_of_their_mean_size": 1.3}, "RPBE against r²SCAN+rVV10": {"on_each_member's_sign": {"agree": 4, "disagree": 0}, "on_each_pair's_order": {"agree": 6, "disagree": 0}, "mean_difference": -0.517, "mean_absolute_difference_as_percent_of_the_mean_size": 21.3, "mean_absolute_difference_in_changes_between_members_as_percent_of_their_mean_size": 9.9}, "CCSD(T) on a cluster against r²SCAN+rVV10": {"on_each_member's_sign": {"agree": 3, "disagree": 0}, "on_each_pair's_order": {"agree": 3, "disagree": 0}, "mean_difference": -0.00667, "mean_absolute_difference_as_percent_of_the_mean_size": 3.0, "mean_absolute_difference_in_changes_between_members_as_percent_of_their_mean_size": 9.6}}}]}